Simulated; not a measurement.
{"formula": "Sc4AgIn", "space_group": "C2/m", "property": "Bader charges", "method": {"name": "r²SCAN, with Bader's analysis of the density", "program": "our DFT code", "known_error": "In our tests on over 100 crystals, our DFT code's and VASP's mean charges of an element differed by 0.01 e in the median, and by about 0.3 e at most, in perchlorates, where our DFT code's match a calculation with all the electrons."}, "notes": ["Sites are numbered by element in the order of the structure's list, and are given only where an element's atoms differ by 0.05 e or more.", "A Bader charge is not an oxidation state: in a salt it's usually smaller, and in an alloy it also counts how the atoms share the space.", "Our own script averages the atoms' charges, and gives any maximum of the density on a bond between two like atoms of a non-metal or metalloid to those atoms.", "Electrons between the atoms, as in an electride, count as an atom's unless the density has a maximum there.", "The remaining notes are on the crystal's structure and ground state.", "r²SCAN can give a metal moments that are too large, or that the real one lacks, and can choose the wrong order."], "caution": "The crystal's structure or ground state is in some doubt; see the notes after the results.", "values": {"mean_charges_e": {"Sc": 0.99, "Ag": -1.93, "In": -1.83}, "charges_of_unlike_sites_e": {"Sc1": 0.92, "Sc2": 1.06}, "mean_basin_volumes_Å3": {"Sc": 16.6, "Ag": 31.2, "In": 35.3}, "electrons_outside_the_atoms_per_formula_unit": 0.21}, "structure": {"cell": {"a": 11.22, "b": 3.51, "c": 7.208, "beta": 108.6}, "sites": [["Sc", "4i", 0.3389, 0, 0.6821], ["Sc", "4i", 0.3488, 0, 0.16], ["Ag", "2a", 0, 0, 0], ["In", "2c", 0, 0, 0.5]], "relaxed_in": "r²SCAN", "starting_structure": "a calculated one from the Alexandria database"}, "ground_state": {"method": "r²SCAN", "program": "our DFT code", "energy_above_hull_meV_per_atom": 67, "magnetic_order": "ferromagnetic"}, "notes_on_the_results": {"notes": ["The density has maxima away from the nuclei, whose 0.21 electrons per formula unit belong to no atom.", "The remaining notes are on the crystal's structure and ground state.", "The crystal's relaxation moved far from the starting structure."]}, "run_times": {"this_property": ["Our DFT code, r²SCAN single point with Bader charges (6 atoms, 784 k-points, spin-polarised): 58 s on 16 vCPUs (Intel Xeon)."]}}